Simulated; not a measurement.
{"formula": "Ni3ZnSi2", "space_group": "P1", "property": "plasma frequency and Fermi velocity", "method": {"name": "r²SCAN", "program": "The DFT code and BoltzTraP2 26.3.1", "known_error": "In our tests on 28 metals, its plasma frequencies missed the measured ones by 13% in the median and were mostly too high, most of all in the magnets Fe and FeSn, at 1.7 and 2.6 times the measured."}, "notes": ["BoltzTraP2 interpolated the bands from 2941 irreducible k-points. The sums over the Fermi surface are at 300 K, without spin–orbit coupling. The plasma frequency is Drude's, unscreened. All electrons are taken to have one mean free path λ, which isn't calculated. Correlations that make electrons heavier are left out."], "structure": {"cell": {"a": 4.479, "b": 4.488, "c": 13.474, "alpha": 88.58, "beta": 89.46, "gamma": 89.33}, "sites": [["Ni", "1a", 0, 0, 0], ["Ni", "1a", 0.005, 0.9863, 0.3258], ["Ni", "1a", 0.0072, 0.981, 0.6524], ["Ni", "1a", 0.2763, 0.4932, 0.0709], ["Ni", "1a", 0.2845, 0.4828, 0.4012], ["Ni", "1a", 0.2888, 0.4594, 0.7303], ["Ni", "1a", 0.4933, 0.7594, 0.9078], ["Ni", "1a", 0.5061, 0.7643, 0.2348], ["Ni", "1a", 0.5125, 0.7542, 0.5673], ["Ni", "1a", 0.7847, 0.2895, 0.8363], ["Ni", "1a", 0.8044, 0.295, 0.1687], ["Ni", "1a", 0.8096, 0.2862, 0.4993], ["Zn", "1a", 0.5, 0.9771, 0.3987], ["Zn", "1a", 0.4959, 0.9883, 0.0659], ["Zn", "1a", 0.5009, 0.9537, 0.7351], ["Zn", "1a", 0.9945, 0.7954, 0.8317], ["Si", "1a", 0.2999, 0.2782, 0.8964], ["Si", "1a", 0.3127, 0.2829, 0.2317], ["Si", "1a", 0.3213, 0.2741, 0.5646], ["Si", "1a", 0.801, 0.4777, 0.3366], ["Si", "1a", 0.8028, 0.4853, 0.0016], ["Si", "1a", 0.806, 0.4693, 0.6728], ["Si", "1a", 0.9952, 0.801, 0.1661], ["Si", "1a", 1.0003, 0.7888, 0.4977]], "relaxed_in": "r²SCAN", "starting_structure": "a calculated one from the Materials Project"}, "values": {"plasma_frequency_eV": 3.38, "rms_fermi_velocity_1e5_m_per_s": 3.87, "resistivity_times_mean_free_path_1e-16_ohm_m2": 18.2, "lowest_plasma_frequency_eV": 3.15, "highest_plasma_frequency_eV": 3.54, "resistivity_times_mean_free_path_along_best_axis_1e-16_ohm_m2": 16.2, "resistivity_times_mean_free_path_along_worst_axis_1e-16_ohm_m2": 22.3}, "ground_state": {"method": "r²SCAN", "program": "dft", "energy_above_hull_meV_per_atom": 16, "magnetic_order": "none"}, "notes_on_the_results": {"notes": ["The plasma frequency is 3.54 eV at 15° from the normal to the bc plane, 3.43 at 14° from b and 3.15 at 6° from c, with a root mean square of 3.38. On their own k-mesh, these sums have 0.33 states per eV and atom at the Fermi level.", "The resistivity times λ is 16.2 × 10⁻¹⁶ Ω m² at 15° from a, 17.3 at 15° from the normal to the ac plane and 22.3 at 4° from the normal to the ab plane, with a harmonic mean of 18.2."]}, "run_times": {"this_property": ["r²SCAN single point with band energies, 12 runs (24 atoms, 196 k-points): from 78 s (bands at 148 k-points) to 4.3 min (bands at 588 k-points) on 16 vCPUs (Intel Xeon), summing to 33 min.", "BoltzTraP2, band interpolation and Boltzmann transport, 4 runs (24 atoms, 7 bands): from 3 s (148 irreducible k-points) to 44 s (2,941 irreducible k-points) on 4 vCPUs (AMD EPYC), summing to 56 s.", "Together these used 8.9 vCPU-hours."]}}